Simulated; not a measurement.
{"formula": "Cd3ZnS4", "space_group": "P-43m", "property": "point defect", "of": {"defect": "Cd vacancy"}, "method": {"name": "r²SCAN supercell at one k-point, searched from several starting structures in PBEsol, corrected for its size, and set against HSE06's band edges", "program": "VASP 6.6.1, with our DFT code for the band edges and the permittivity, and pydefect 0.10.1 for the correction", "known_error": "This sort of defect wasn't checked systematically, but donors' levels deeper than 0.1 eV were 0.4 eV from measured ones on average, and anion vacancies' 0.6 eV, and localised holes were up to 0.8 eV too deep; formation energies were 0.5 eV off for Schottky and Frenkel pairs, nearly all in halides, and a like calculation of neutral oxygen vacancies was 0.8 eV off."}, "notes": ["At a charge of 0 or above, the vacancy's holes can bond the anions around it in many ways. So further starting structures brought those anions together, or moved one towards the empty site. The most promising new structures, if any, were also relaxed in r²SCAN, and count where it finds them clearly lower. A still lower one isn't ruled out.", "The remaining notes are on the crystal's structure and ground state.", "The gap in r²SCAN is typically 20 to 30% too narrow, by our tests."], "caution": "Some of these results are doubtful; see the notes after them.", "values": {"host_band_gap_eV": 2.33, "stable_charges": [2, 0, -1, -2], "further_charges_may_be_stable": true, "transition_levels": [{"charges": "+2/0", "above_valence_band_eV": 0.68, "below_conduction_band_eV": 1.66}, {"charges": "0/-1", "above_valence_band_eV": null, "below_conduction_band_eV": null}, {"charges": "-1/-2", "above_valence_band_eV": 1.23, "below_conduction_band_eV": 1.1, "kind": "hole localised at the defect"}], "formation_energy_with_fermi_level_at_valence_band_top_eV": {"+4": 1.04, "+3": 1.05, "+2": 1.02, "0": 2.37, "-1": 3.28, "-2": 4.52}, "formation_energy_with_fermi_level_in_mid_gap_eV": 2.12, "growth_for_these_energies": {"favours_the_defect": "most", "chemical_potentials_from_elements_at_0_K_eV": {"Cd": -1.62}, "in_equilibrium_with": ["the phases into which the crystal would decompose, in its place", "elemental S", "solid CdS from the Materials Project"]}, "opposite_growth": {"chemical_potentials_from_elements_at_0_K_eV": {"Cd": 0.0}, "in_equilibrium_with": ["the phases into which the crystal would decompose, in its place", "elemental Cd"], "adds_to_formation_energy_eV": 1.62}, "unpaired_electrons": {"+2": 0, "0": 0, "-1": 1, "-2": 0}, "capture_of_a_carrier": {"charge_before": -1, "captures": "electron", "zero_phonon_line_eV": 1.1, "relaxation_energy_eV": 0.54, "mean_phonon_energy_meV": 19, "huang_rhys_factor": 28.1, "classical_barrier_to_nonradiative_capture_eV": 0.15, "emission_peak_if_radiative_eV": 0.56, "emission_width_at_300_K_eV": 0.4}}, "structure": {"cell": {"a": 5.753}, "sites": [["Cd", "3c", 0, 0.5, 0.5], ["Zn", "1a", 0, 0, 0], ["S", "4e", 0.2365, 0.2365, 0.2365]], "relaxed_in": "r²SCAN", "starting_structure": "a calculated one from the Materials Project"}, "ground_state": {"method": "r²SCAN", "program": "our DFT code", "energy_above_hull_meV_per_atom": 13, "magnetic_order": "none"}, "notes_on_the_results": {"notes": ["Charges from +4 to −2 were calculated, in a supercell of 48 atoms whose images lie 10.0 Å apart. There, at one mean-value k-point, away from Γ, VASP relaxed 40 defect structures with PBEsol, and then, with r²SCAN, the best at each charge that the defect held. A relaxation stops, often at its first step in the second functional, once it is predicted to gain under 4 meV more in the first or 8 meV in the second, and that gain is counted. One that runs out of steps may have up to 50 meV left. The size correction (after Kumagai and Oba) uses a static permittivity of 9.1.", "Aligned by the mean electrostatic potential, HSE06's valence-band top lies 0.40 eV below r²SCAN's, and its conduction-band bottom 0.20 eV above r²SCAN's, whose gap is 1.73 eV with the supercell's settings. Unless it is said below, a deep level stays put while those edges move, so its depth changes by that edge's shift.", "The level (+2/0) takes more than one electron at once, and there the charge +1 lies at most 0.68 eV higher (which is what a free hole adds to the charge of 0), so the size of any negative U isn't known. The level (0/−1) isn't settled, since if the localised hole comes out too deep, it comes out too near the valence band. The crossing (0/−2) doesn't depend on that, and lies 1.07 eV above the valence-band top. At the level (−1/−2) the hole is localised on a single S (one with 2 Cd and 1 Zn neighbours). Its energy is taken from the orbital that it empties, in the distorted cell with that orbital filled, since r²SCAN would spread it out, and moves with the valence-band top from r²SCAN to HSE06.", "At a charge of −2, its 4 nearest S (at first 2.54 Å away) move about 0.15 Å inwards. At a charge of 0, one S atom nearby moves 1.2 Å towards the site, and then has 1 S at 2.10 Å, while one other S atom moves 1.1 Å towards the site. At a charge of +2, one S atom nearby moves 2.6 Å, into the empty site, and then has 2 S at 2.08 to 2.12 Å. At a charge of −1 the defect has the localised hole. 71% of its orbital is on one S. The S's bond to Zn, of 2.28 Å, lengthens by 0.09 Å, and its 2 bonds to Cd, of 2.48 Å, lengthen by 0.11 Å. The S moves 0.36 Å relative to those neighbours.", "At a charge of +4 it or the atoms near it can rearrange, but the best such structure that was found misses being stable by 0.02 eV where it comes nearest: one S atom nearby moves 2.2 Å, into the empty site, and then has 2 S at 1.98 to 2.12 Å, while one other S atom moves 2.1 Å towards the site, and 4 atoms have between them formed 3 S–S bonds of 1.98 to 2.12 Å.", "These energies put the crystal 13 meV per atom above its competing phases of other formulas, which is within the functional's error, so it is taken as level with them, which narrows the chemical potentials' range or fixes them.", "At a charge of −1 the defect can capture an electron from the conduction-band bottom, which frees 1.10 eV. The atoms then move, by 4.8 amu^½ Å in mass-weighted distance, and give 0.54 eV to phonons, so the emission peaks at 0.56 eV. Of that relaxation, 0.14 eV is the correction for the cell's size, mostly for the ions' polarisation beyond it. The motion and its forces are only those within the cell. By the forces that set off that motion, the phonons' mean energy is 19 meV, and so the Huang–Rhys factor is 28. That makes the band 0.24 eV wide at half its height in the cold, and 0.40 eV at 300 K. The two states' parabolas cross 0.15 eV up, which is the classical barrier to capture without light. Any error in HSE06's gap passes into these energies. Stiff modes rule the phonons' mean energy, so the Huang–Rhys factor is a lower bound. In our tests in GaN, this method's emission peaks were 0.15 to 0.9 eV too low.", "These numbers aren't settled, and are only for information. Counted from the valence-band top, the runs put the level (0/−1) at 0.91 eV.", "With the Fermi level less than 0.07 eV below the conduction-band bottom its energy is below zero, so it would form until it had pushed the Fermi level back.", "The size correction reaches 2.1 eV, so the energy at a charge of +4 is less sure. The charge −1 is stable by only 0.16 eV, which is within this method's error, so it may not be stable at all. Only the nearest neighbours are listed, so longer bonds may be left out."]}, "run_times": {"this_property": ["Our DFT code, r²SCAN single point (8 atoms, 54 k-points): 11 s on 4 vCPUs (Intel Xeon).", "Our DFT code, HSE06 single point (8 atoms, 54 k-points): 15 s on 16 vCPUs (AMD EPYC).", "Our DFT code, r²SCAN single point with band energies (8 atoms, 5×5×5 k-mesh, bands at 4 k-points): 6 s on 4 vCPUs (AMD EPYC).", "Our DFT code, r²SCAN DFPT Γ-point phonons, permittivity and Born charges with their ground state (8 atoms, 5×5×5 k-mesh, further k-points of its own for the field's response): 21 s on 16 vCPUs (AMD EPYC).", "pydefect, finite-size charge corrections, 50 runs: 2 to 4 s each on 4 vCPUs, summing to 1.9 min.", "Its runs, timed or not, include those on the perfect crystal, and any on an element, but not those behind its hull of competing phases."]}}